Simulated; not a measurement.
{"step": "SiH2CH3* → CH3* + SiH2*", "face": "Ir(111)", "about": "Part of a network of reactions for the thermal atomic layer deposition of Ir on itself. The slab was cut from the crystal at rev-vdW-DF2's lattice (a = 3.859 Å), and is 11.1 Å thick, with its lowest 67% of atoms held. In rev-vdW-DF2's tests of this slab with Cl, CO and an adatom, a finer k-mesh than the energies' moved an energy of adsorption by up to 0.02 eV (1.0%), a wider cell (where the site was the same) by 0.05 eV (2.3%), and more held layers by 0.06 eV (2.9%), where the percentages are of those energies' mean size.", "method": "Plane-wave PAW DFT in our DFT code. rev-vdW-DF2 made the structures and vibrations, from starts that learned potentials proposed, and r²SCAN+rVV10, optB88-vdW and RPBE are single points on those structures. optB88-vdW is close kin to rev-vdW-DF2, so their agreement shows little, and RPBE has no dispersion, so it binds large fragments too weakly. A star marks what is adsorbed. Each fragment is alone in its cell on a clean face, where a film that grows is crowded and rough. Energies are electronic, with no zero-point energy unless they say so. The slab is Ir96, with its lowest 64 atoms held, in a cell of 1.03 nm² by 27.5 Å, with a dipole correction. Its k-mesh is 2×2 shifted for structures and 3×3 shifted for energies, which are extrapolated from a Gaussian smearing of 0.2 eV. Each energy had a search for lower electronic states. rev-vdW-DF2's also tested for a magnet, and the other methods have spin only where it found one. Wavenumbers are with the slab held still, so by the reduced mass the stretch of a bond to one of its atoms is too low, by up to about half where that atom is much the lighter. Reactants and products are each at their lowest found, and apart, from runs that aren't among those timed here. Atoms count as bonded within 1.22 times the sum of their covalent radii plus 0.1 Å, and hollows of different stacking aren't told apart.", "search": "The learned potential PET-MAD began 36 scans and 80 guesses with the bonds half made, and refined the lowest. Another learned potential climbed from 32 copies of the lowest tops. DFT tried 4 of the lowest paths, and a lower one may exist. Moves between sites and conformers are taken to be faster than the step. One calculator jumped between all these structures, which is the likely cause of any warning on its trajectory's energy.", "known_errors": ["Against 15 barriers of small molecules on Ru, Rh, Ir and NiAl, derived from measurements (three are those of functionals that match molecular beams, one of them RPBE), the mean absolute error was 0.41 eV (46% of the mean size) in rev-vdW-DF2, 0.50 (55%) in r²SCAN+rVV10, 0.35 (39%) in optB88-vdW and 0.16 (18%) in RPBE. On average rev-vdW-DF2 put the 7 from the gas 0.56 eV (77%) too low, the 5 splittings on the surface 0.29 eV (31%) too low and the 3 recombinations 0.28 eV (22%) too high. In rev-vdW-DF2, 29 differences between them of over 0.2 eV (0.87 on average) were 58% off, and 86% had the right sign. So rev-vdW-DF2 missed our pass mark (0.2 eV and 25%, with differences under 50% off and 85% right in sign). RPBE met it. Trends between faces are barely tested. No measured case had a halogen, a precursor or a large ligand, or was on Mo or a silicide.", "A random 162 steps were searched again on PET-MAD alone, about three times as hard and from another seed. In rev-vdW-DF2 its top was over 0.1 eV lower (about 14% of a typical barrier) in 24, and that much higher in 11. Only 10 of the lower ones were converged saddles that lead to the products, and those were at most 0.5 eV lower.", "As a test of the program alone, VASP made r²SCAN+rVV10 single points on the same structures for 1099 steps of smaller fragments without spin. Its barriers differed from our DFT code's by a mean 0.004 eV (0.6% of their mean size), and by at most 0.03."], "outcome": "On the lowest proposed path DFT couldn't converge this step's saddle, so the barrier is only an estimate, which may be too high or too low. The top is no stationary point: DFT relaxed it with its reacting coordinates held where PET-MAD's path was highest, and with springs on any other bond within the adsorbate that was about to part. ", "in_rev-vdW-DF2": {"apart": {"CH3*": "C to 1 Ir", "SiH2*": "Si to 2 Ir"}, "at_the_top": {"bonds_to_the_slab_Å": {"C1–Ir(s)": [2.17], "Si5–Ir(s)": [2.41, 2.44, 2.5], "H6–Ir(s)": [1.67], "H7–Ir(s)": [1.66]}, "own_bonds_Å": {"C1–H2": 1.1, "C1–H3": 1.11, "C1–H4": 1.1, "Si5–H6": 1.77, "Si5–H7": 1.77}, "bader_charge_e": 0.56, "bader_charges_e": {"C1": -0.19, "H2": 0.01, "H3": 0.01, "H4": 0.03, "Si5": 1.15, "H6": -0.24, "H7": -0.22}, "work_function_eV": {"clean": 5.75, "with_it": 5.24}, "d_band_centre_of_the_bonded_atoms_when_clean_eV": -2.13, "largest_move_of_a_slab_atom_Å": 0.32, "wavenumbers_cm-1": "35i 123 151 199 248 291 304 346 443 728 759 790 818 1224 1361 1389 1721 1788 2795 2930 2997", "structure_Å": "C1 0.00 0.00 2.33; H2 -0.07 -0.92 2.93; H3 1.08 0.24 2.27; H4 -0.48 0.83 2.86; Si5 -2.30 -0.96 1.99; H6 -2.26 -2.72 1.77; H7 -3.86 -0.14 1.74; Ir(s) -0.77 -0.16 0.31; Ir(s) -2.19 -2.59 0.10; Ir(s) -3.62 -0.15 0.10"}}, "notes": ["SiH2CH3* has no energy, as it relaxed to SiCH3* + 2 H*."], "run_times": ["a search for a fragment's poses with the learned potential PET-MAD (103 atoms): 271 s on 16 vCPUs (AMD EPYC).", "a search for a step's saddles with the learned potential PET-MAD (103 atoms): 3,899 s on 16 vCPUs (AMD EPYC).", "rev-vdW-DF2 search for a saddle and its ends in our DFT code, with the learned potential PET-MAD choosing the steps (103 atoms): 2,377 s on 16 vCPUs (AMD EPYC).", "rev-vdW-DF2 relaxation of a slab in our DFT code (96 atoms): 58 s on 16 vCPUs (AMD EPYC).", "rev-vdW-DF2 single point on a slab in our DFT code, with a search for lower electronic states, 3 runs (96 to 103 atoms): 30 to 499 s each on 16 vCPUs (AMD EPYC).", "r²SCAN+rVV10 single point on a slab in our DFT code, with a search for lower electronic states, 2 runs (96 to 103 atoms): 206 to 796 s each on 16 vCPUs (AMD EPYC, Intel Xeon).", "optB88-vdW single point on a slab in our DFT code, with a search for lower electronic states, 2 runs (96 to 103 atoms): 52 to 154 s each on 16 vCPUs (AMD EPYC, Intel Xeon).", "RPBE single point on a slab in our DFT code, with a search for lower electronic states, 2 runs (96 to 103 atoms): 39 to 124 s each on 16 vCPUs (AMD EPYC, Intel Xeon).", "searches for saddles and their ends with a learned potential, and not DFT (103 atoms): 18 s on one shared H100.", "rev-vdW-DF2 force constants of an adsorbate by finite differences in our DFT code, 2 runs (103 atoms): 514 to 1,914 s each on 16 vCPUs (Intel Xeon)."]}